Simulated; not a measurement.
{"formula": "Ca2InBi5", "space_group": "Cmmm", "property": "optical response and colour of a metal", "method": {"name": "r²SCAN+rVV10", "program": "dft", "known_error": "In our tests on 21 metals, its reflectance near 633 nm missed the measured one by 4 percentage points in the median, but by 19 to 28 in copper, TiN and AuAl₂, and in an earlier test by 38 in VN."}, "notes": ["The spectrum is that of independent particles, without local fields or spin–orbit coupling. The free electrons' damping isn't calculated, but taken as 0.1 eV. The transitions between bands are smeared by 0.1 eV, and their lifetimes, which would smooth peaks and dips, are left out.", "A reflectance is a flat surface's at normal incidence, and the colour is that of its mirror reflection in daylight. They and ε are means over polarisations. The film is free-standing and has that mean ε, and the sunlight is AM1.5G. The sphere is far smaller than the wavelength, and a value for a range is a mean over photon energy.", "The lowest plasmon is taken as the first energy at which ε₁ rises through zero with an ε₂ under 2, or under 5 if that zero is sharp. The strongest peak of energy loss can lie far higher. Over 8 eV ε₁ often grazes zero, so the plasmon can be many eV wide, and another zero could have counted. Its energy hasn't been tested against measurement."], "values": {"unscreened_plasma_energy_of_free_electrons_eV": 5.87, "least_unscreened_plasma_energy_over_polarisations_eV": 5.57, "polarisation_of_plasmon_and_onset": "none, as they are those of the mean ε", "lowest_plasmon_eV": 12.93, "interband_onset_eV": null, "reflectance_percent": {"450 nm": 67, "550 nm": 75, "633 nm": 79, "650 nm": 79}, "permittivity_at_633_nm": {"ε1": -22, "ε2": 16}, "interband_ε2": {"0.5 eV": 125, "0.75 eV": 84, "1 eV": 52, "1.25 eV": 35, "1.5 eV": 28, "2 eV": 15, "3 eV": 9.0, "5 eV": 5.3}, "plasmonic_quality_−ε1/ε2_at_633_nm": 1.3, "colour_CIELAB": {"L*": 90, "a*": 0, "b*": 7, "C*": 7}, "sunlight_absorbed_by_an_opaque_piece_percent": 22, "daylight_through_a_10_nm_film_percent": 25, "width_of_hyperbolic_range_eV": 0.0, "absorption_of_a_small_sphere_in_water_um2_per_um3": {"400 to 700 nm": 16, "700 to 1350 nm": 2.4}, "mean_interband_ε2_from_800_to_2500_nm": 59}, "structure": {"cell": {"a": 10.222, "b": 9.231, "c": 4.987}, "sites": [["Ca", "4g", 0.2377, 0, 0], ["In", "2c", 0.5, 0, 0.5], ["Bi", "2d", 0, 0, 0.5], ["Bi", "4f", 0.25, 0.25, 0.5], ["Bi", "4i", 0, 0.2657, 0]], "relaxed_in": "r²SCAN+rVV10", "starting_structure": "a calculated one from the Alexandria database"}, "ground_state": {"method": "r²SCAN+rVV10", "program": "dft", "energy_above_hull_meV_per_atom": 83, "magnetic_order": "none"}, "notes_on_the_results": {"notes": ["The free electrons' plasma energy is 5.87 eV (6.1 along a, 5.6 along b and 5.9 along c). With the transitions between bands, the lowest plasmon lies at 12.93 eV, where the mean ε₁ rises through zero and ε₂, with the free electrons' part, is 0.53.", "The mean ε₂ of the transitions between bands is already over 1 at 0.3 eV, the lowest energy that is looked at, so no onset is given. A clear window, in which it stays under 1 just above the plasmon, is looked for only where the plasmon lies under 5 eV.", "At 633 nm, depending on the polarisation, it reflects 80% along a, 76% along b and 81% along c, a contrast of 5 points.", "The absorption of a small sphere of it in water has no strong, clear peak between 0.5 and 5 eV, but rises to 101 μm² per μm³ by 5 eV. The sphere's plasmon needs ε₁ near −3.5 and a small ε₂."]}, "run_times": {"this_property": ["r²SCAN+rVV10 single point with independent-particle optics (8 atoms, 250 k-points, 129 bands, k·p interpolation between the k-points): 68 s on 4 vCPUs (AMD EPYC)."]}}